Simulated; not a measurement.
{"formula": "BaMn2P2", "space_group": "I4/mmm", "property": "relaxed structure and ground state", "method": {"name": "revPBE", "program": "dft", "in_general": "The crystal is relaxed with density functional theory in a plane-wave PAW code, using revPBE, a GGA functional, with spin. DFT starts from a learned potential's guess (PET-MAD or PET-OMat) where that lies near the starting structure, and from the starting structure too where the guess goes far. A few collinear magnetic orders are tried wherever a moment survives, and the relaxation keeps the starting symmetry unless such an order lowers it. All this is at 0 K, for perfectly ordered crystals, without zero-point energy, spin–orbit coupling, a Hubbard U or long-range dispersion forces."}, "values": {"volume_Å3_per_atom": 20.81, "density_g_per_cm3": 4.93, "formation_energy_eV_per_atom": -0.808, "band_gap_eV": 0.08, "least_direct_gap_eV": 0.15, "magnetic_order": "antiferromagnetic", "net_spin_moment_μB_per_formula_unit": 0.0, "largest_atomic_spin_moment_μB": 3.13}, "structure": {"cell": {"a": 4.001, "c": 13.002}, "sites": [["Ba", "2a", 0, 0, 0], ["Mn", "4d", 0, 0.5, 0.25], ["P", "4e", 0, 0, 0.3516]], "relaxed_in": "revPBE", "starting_structure": "a measured one from the Crystallography Open Database", "before_relaxation": {"space_group": "I4/mmm", "cell": {"a": 4.037, "c": 13.061}, "sites": [["Ba", "2a", 0, 0, 0], ["Mn", "4d", 0, 0.5, 0.25], ["P", "4e", 0, 0, 0.357]]}}, "measured": ["The calculation began from the structure of COD 7221162 (Zeitschrift fuer Naturforschung, Teil B. Anorganische Chemie, Organische Chemie (33,1978-41,1986) 35 141 1980)."], "notes_on_the_results": {"notes": ["Relaxed BaMn₂P₂: space group I4/mmm, 5 atoms in the primitive cell, 20.81 Å³ per atom, 4.93 g/cm³", "Neighbours: Ba has 8 P at 3.42 Å [BaP₈ cube]. Mn has 4 P at 2.40 Å and 4 Mn at 2.83 Å [MnP₄ tetrahedron]. P has 4 Mn at 2.40 Å and 4 Ba at 3.42 Å. The shortest Ba–Mn distance is 3.82 Å.", "Formation energy: −0.808 eV per atom, from bcc Ba (space group Im-3m), α-Mn (space group I-43m, taken as ferrimagnetic, unlike the real metal) and black P (space group Cmce; measured enthalpies usually start from red P or else from white P, which lies higher).", "Magnetism: antiferromagnetic, with no net moment. Spins are opposed in all of the Mn–Mn pairs at 2.83 Å and in none at 4.00 Å. The spins form alternating (101) layers, 1.9 Å apart. The moments within atomic spheres, whose radii are about 0.4 of each atom's shortest bond and so grow with it, are Mn ±3.13 μB.", "This is the lowest state found from 22 collinear starts. On one structure close to the final one, rougher runs with fewer k-points give the states these energies in meV per Mn, by the share of Mn–Mn pairs that are opposed: this order (all at 2.83 Å and all at 6.50 Å), −299; all at 2.83 Å and none at 6.50 Å, −272; half at 2.83 Å and none at 6.50 Å, −147; half at 2.83 Å and half at 6.50 Å, −127; parallel (1.9 μB on Mn), 0. With each relaxed and with the full k-points, this state lies 117 meV per Mn below parallel spins. The list leaves out further states, from +3.7 up.", "Band gap (revPBE): 0.08 eV, indirect, from a point near k = (0.04, 0.04, 0) to a point near k = (0, 0, 0.48). At their nearest, the two edges' k-points lie 0.25 Å⁻¹ apart. The least direct gap is 0.15 eV, at a point near k = (0, 0, 0.53). Here k is in the reciprocal axes of the conventional cell."]}, "run_times": {"this_calculation": ["The learned potential PET-OMat, first guess at the structure, which DFT may not use (5 atoms): 7 s on 4 vCPUs (AMD EPYC).", "revPBE single point, 28 runs: from 3 s (5 atoms, 400 k-points, light settings) to 8 s (5 atoms, 972 k-points, spin-polarised) on 4 vCPUs (AMD EPYC), summing to 2.5 min.", "revPBE single point, 4 runs (spin-polarised, light settings): from 6 s (10 atoms, 288 k-points) to 10 s (20 atoms, 128 k-points) on 16 vCPUs, summing to 34 s.", "revPBE relaxation, 3 runs (5 atoms, 400 k-points, spin-polarised): from 7 s to 11 s (both of those: 6 steps) on 4 vCPUs (AMD EPYC), summing to 27 s.", "revPBE relaxation, 2 runs (10 atoms, spin-polarised, 6 steps): 6 s (196 k-points) and 21 s (200 k-points) on 16 vCPUs (AMD EPYC).", "revPBE single point with band energies, 3 runs (5 atoms, 400 k-points, spin-polarised): from 6 s (bands at 10 k-points) to 15 s (bands at 128 k-points) on 4 vCPUs (AMD EPYC), summing to 28 s.", "Together these used 30 vCPU-minutes."]}}